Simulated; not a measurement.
{"formula": "Cu2NiGeO4", "space_group": "P2/m", "property": "relaxed structure and formation energy", "method": {"name": "r²SCAN+U (U = 2.4 eV on Ni)", "program": "dft", "known_error": "On oxides and halides with a U in our tests, it missed measured formation enthalpies by 0.03 eV per atom and volumes by 1% on average. Its competing phases and elements may have used any of our builds. Put on one zero, their energies agreed within 0.13 meV per atom in nine of ten, but about one magnetic run in fifty ended in another state."}, "notes": ["A learned potential took the relaxation's first steps, and DFT finished it. No distortion of lower symmetry was looked for, except any that an order of spins or orbitals brings, so the crystal may be unstable against one.", "The hull is built from a list of measured and predicted phases of these elements, in the same method. Most of those were relaxed by a learned potential and then loosely by DFT, which in a few left the potential's cell as it was.", "The energies of the metals with a U, and of O₂, F₂ and Cl₂, each have a shift that is fitted to measured formation enthalpies.", "A label such as Cu1 counts that element's sites, in the structure's order.", "The formation energy is relative to fcc Cu, Ni's fitted energy, diamond Ge and O₂'s fitted energy.", "Our list of phases has no other structure of this formula, so none was compared.", "r²SCAN binds monovalent Cu in oxides too weakly against divalent Cu and the metal, by about 0.1 eV for each Cu atom in our test against measurement. So it makes Cu₂O unstable against CuO and Cu, though the real one is stable.", "Its gap is called direct or indirect in the zone of the magnetic cell, which is twice as large as the crystal's primitive cell and folds its bands.", "In our tests on oxides of divalent Mn or Ni, the gap in r²SCAN with a U was mostly too narrow, by up to 1.8 eV.", "r²SCAN+U can choose the wrong magnetic order, or give one to a crystal that really has none."], "structure": {"cell": {"a": 5.168, "b": 2.938, "c": 5.985, "beta": 108.31}, "sites": [["Cu", "1a", 0, 0, 0], ["Cu", "1e", 0.5, 0.5, 0], ["Ni", "1f", 0, 0.5, 0.5], ["Ge", "1g", 0.5, 0, 0.5], ["O", "2m", 0.1328, 0, 0.3251], ["O", "2n", 0.4137, 0.5, 0.6767]], "relaxed_in": "r²SCAN+U (U = 2.4 eV on Ni)", "before_relaxation": {"source": "a guess, made by putting other elements into another crystal's structure, and relaxing or resizing it with learned potentials", "space_group": "P2/m", "cell": {"a": 5.164, "b": 2.954, "c": 5.955, "beta": 108.01}, "sites": [["Cu", "1a", 0, 0, 0], ["Cu", "1e", 0.5, 0.5, 0], ["Ni", "1f", 0, 0.5, 0.5], ["Ge", "1g", 0.5, 0, 0.5], ["O", "2m", 0.1326, 0, 0.3259], ["O", "2n", 0.411, 0.5, 0.6758]]}}, "values": {"formation_energy_eV_per_atom": -1.259, "energy_above_hull_meV_per_atom": 6, "band_gap_eV": 1.16, "gap_is_direct": false, "least_direct_gap_eV": 1.28, "density_g_per_cm3": 6.21, "volume_Å3_per_atom": 10.79, "magnetic_order": "antiferromagnetic", "kind_of_order_is_decided_in_this_method": true, "net_moment_μB_per_formula_unit": 0.0, "dimensions_of_bonding": 3, "is_polar": false, "nearest_neighbours_Å": {"Cu–O": 1.84, "Ge–O": 1.86, "Ni–O": 2.04}, "neighbours": {"Cu1": "2 O at 1.85 Å (180° apart) and 6 Cu (2 at 2.94 and 4 at 2.97 Å)", "Cu2": "2 O at 1.84 Å (180° apart) and 6 Cu (2 at 2.94 and 4 at 2.97 Å)", "Ni": "6 O (4 at 2.04 and 2 at 2.07 Å) [NiO₆ octahedron, angles 79 to 101°]", "Ge": "6 O (2 at 1.86 and 4 at 1.94 Å) [GeO₆ octahedron, angles 82 to 98°]", "O1": "1 Cu at 1.85 Å, 1 Ge at 1.86 Å and 2 Ni at 2.04 Å", "O2": "1 Cu at 1.84 Å, 2 Ge at 1.94 Å and 1 Ni at 2.07 Å"}, "shortest_distances_of_other_pairs_Å": {"Ni–Ni": 2.94, "Ge–Ge": 2.94, "Ni–Ge": 2.97, "Cu–Ni": 3.28, "Cu–Ge": 3.28}, "lowest_mixture_of_other_formulas": [{"formula": "Ni2GeO4", "space_group": "Fd-3m", "share_of_atoms": 0.438, "formation_energy_eV_per_atom": -1.587, "structure_is_from": "the Materials Project"}, {"formula": "CuO", "space_group": "C2/c", "share_of_atoms": 0.25, "formation_energy_eV_per_atom": -0.845, "structure_is_from": "the Materials Project"}, {"formula": "GeO2", "space_group": "P4_2/mnm", "share_of_atoms": 0.188, "formation_energy_eV_per_atom": -1.917, "structure_is_from": "the Materials Project"}, {"formula": "Cu", "share_of_atoms": 0.125}], "energy_above_that_mixture_meV_per_atom": 6}, "notes_on_the_results": {"notes": ["Through its 6 O, Ni shares edges with 2 Ni and 4 Ge. Through its 6 O, Ge shares edges with 4 Ni and 2 Ge. That count leaves out Cu.", "The relaxed crystal is itself among the listed phases, one built by analogy with a form of Cu₂NiSnO₄.", "Occupations of the d shells' natural orbitals, out of 1 for each spin, with U = 2.4 eV on Ni: Ni, majority 1.00 × 4, 0.99 and minority 1.00, 0.99 × 2, 0.17, 0.15."]}, "run_times": {"relaxation_and_ground_state": ["The learned potential PET-OMat, first guess at the structure, which DFT may not use (8 atoms): 7 s on 4 vCPUs (AMD EPYC).", "r²SCAN+U single point, 17 runs: from 8 s (8 atoms, 120 k-points, spin-polarised, light settings) to 30 s (8 atoms, 420 k-points, spin-polarised) on 4 vCPUs (AMD EPYC), summing to 3.9 min.", "r²SCAN+U single point, 2 runs (spin-polarised): 12 s (32 atoms, 32 k-points, light settings) and 17 s (16 atoms, 216 k-points) on 16 vCPUs (AMD EPYC).", "r²SCAN+U relaxation (8 atoms, 100 k-points, spin-polarised, 5 steps): 18 s on 4 vCPUs (AMD EPYC).", "r²SCAN+U single point with band energies, 3 runs (16 atoms, 216 k-points, spin-polarised): from 15 s (bands at 21 k-points) to 25 s (bands at 125 k-points) on 16 vCPUs (AMD EPYC), summing to 56 s.", "Together these used 40 vCPU-minutes."]}}